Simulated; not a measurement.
{"formula": "KScSiS4", "space_group": "P2_1", "property": "band gap", "method": {"name": "HSE06, without phonons or spin–orbit coupling, but for the values that name the coupling", "program": "dft", "known_error": "In our tests on 150 semiconductors to which it gave 1 to 4 eV, HSE06 missed the measured gap by 0.3 eV on average, and was up to about 1 eV too narrow in ionic ones."}, "notes": ["HSE06's band edges were sought on its k-mesh, at points where the ground state's bands lie at or near their edges, and where its own levels pointed to a narrower gap. So a place that symmetry doesn't fix is usually taken from those bands, and is only rough.", "Coordinates of k are in the reciprocal axes of the conventional cell."], "values": {"band_gap_eV": 3.38, "gap_type": "indirect", "valence_top_at": "near k = (0.33, 0, −0.6)", "conduction_bottom_at": "near k = (0.44, 0, −0.21)", "least_direct_gap_eV": 3.42, "least_direct_gap_at": "zone-boundary point k = (0.5, 0, −0.5)", "band_gap_with_spin_orbit_eV": 3.37}, "structure": {"cell": {"a": 6.176, "b": 6.502, "c": 8.534, "beta": 107.76}, "sites": [["K", "2a", 0.2395, 0, 0.4382], ["Sc", "2a", 0.2695, 0.9819, 0.9518], ["Si", "2a", 0.2764, 0.5179, 0.1667], ["S", "2a", 0.0589, 0.5787, 0.9281], ["S", "2a", 0.0733, 0.5149, 0.3235], ["S", "2a", 0.4751, 0.2535, 0.7896], ["S", "2a", 0.4865, 0.253, 0.1901]], "relaxed_in": "r²SCAN", "starting_structure": "a calculated one from the Open Quantum Materials Database"}, "ground_state": {"method": "r²SCAN", "program": "dft", "energy_above_hull_meV_per_atom": 21, "band_gap_eV": 2.59, "magnetic_order": "none"}, "notes_on_the_results": {"notes": ["At their nearest, the two edges' k-points lie 0.25 Å⁻¹ apart.", "The gap with spin–orbit coupling is HSE06's, less the 0.01 eV that the coupling takes from the gap in r²SCAN on this structure."]}, "run_times": {"this_property": ["HSE06 single point with band energies (14 atoms, 30 k-points, bands at 8 k-points): 16 s on 16 vCPUs (AMD EPYC).", "r²SCAN+SOC single point with band energies (14 atoms, 30 k-points, with a search for the band edges over many further k-points): 64 s on 16 vCPUs (Intel Xeon).", "Together these used 21 vCPU-minutes.", "Of these, the runs added for a study of the band edges with spin–orbit coupling (methods run: r²SCAN+SOC) used 17 vCPU-minutes.", "A calculation may also rest on runs that weren't added for it."]}}